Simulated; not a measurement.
{"formula": "Pd4BiSe", "space_group": "Imma", "property": "plasma frequency and Fermi velocity", "method": {"name": "r²SCAN", "program": "The DFT code and BoltzTraP2 26.3.1", "known_error": "In our tests on 28 metals, its plasma frequencies missed the measured ones by 13% in the median and were mostly too high, most of all in the magnets Fe and FeSn, at 1.7 and 2.6 times the measured."}, "notes": ["BoltzTraP2 interpolated the bands from 2887 irreducible k-points. The sums over the Fermi surface are at 300 K, without spin–orbit coupling. The plasma frequency is Drude's, unscreened. All electrons are taken to have one mean free path λ, which isn't calculated. Correlations that make electrons heavier are left out."], "values": {"plasma_frequency_eV": 3.63, "rms_fermi_velocity_1e5_m_per_s": 4.86, "resistivity_times_mean_free_path_1e-16_ohm_m2": 19.3, "lowest_plasma_frequency_eV": 2.91, "highest_plasma_frequency_eV": 4.08, "resistivity_times_mean_free_path_along_best_axis_1e-16_ohm_m2": 16.1, "resistivity_times_mean_free_path_along_worst_axis_1e-16_ohm_m2": 27.4}, "structure": {"cell": {"a": 4.612, "b": 16.048, "c": 5.79}, "sites": [["Pd", "8h", 0, 0.0795, 0.3913], ["Pd", "8h", 0, 0.1552, 0.8938], ["Bi", "4e", 0, 0.25, 0.4809], ["Se", "4a", 0, 0, 0]], "relaxed_in": "r²SCAN", "starting_structure": "a calculated one from the Alexandria database"}, "ground_state": {"method": "r²SCAN", "program": "dft", "energy_above_hull_meV_per_atom": 75, "magnetic_order": "none"}, "notes_on_the_results": {"notes": ["The plasma frequency is 4.08 eV along b, 3.80 along a and 2.91 along c, with a root mean square of 3.63. On their own k-mesh, these sums have 0.38 states per eV and atom at the Fermi level.", "The resistivity times λ is 16.1 × 10⁻¹⁶ Ω m² along a, 17.5 along b and 27.4 along c, with a harmonic mean of 19.3."]}, "run_times": {"this_property": ["r²SCAN single point with band energies, 13 runs (12 atoms, 240 k-points): from 7 s (bands at 65 k-points) to 62 s (bands at 722 k-points) on 16 vCPUs, summing to 7.0 min.", "BoltzTraP2, band interpolation and Boltzmann transport, 5 runs (12 atoms, 6 bands): from 3 s (65 irreducible k-points) to 51 s (2,887 irreducible k-points) on 4 vCPUs (AMD EPYC), summing to 71 s.", "Together these used 2.0 vCPU-hours."]}}